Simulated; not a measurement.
{"formula": "Pt2AgAu", "space_group": "P4mm", "property": "electric field gradients and quadrupole couplings", "method": {"name": "r²SCAN", "program": "dft", "known_error": "These runs use's own PAW data, which differ from the ground state's."}, "notes": ["The gradients are for atoms at rest. Vzz is the tensor's principal value of largest size. A coupling is the size of eQVzz/h, for the isotope's tabulated quadrupole moment Q (Stone, IAEA, INDC(NDS)-0833, 2021). A site's number counts its element's sites in the structure's order.", "Spin–orbit coupling is left out, which can move the gradients at and beside Pt and Au. In our tests it moved some heavy elements' by next to nothing, and Bi's in Bi₂Se₃ by over half."], "caution": "Some of these results are doubtful; see the notes after them.", "structure": {"cell": {"a": 2.8, "c": 8.288}, "sites": [["Pt", "1a", 0, 0, 0], ["Pt", "1b", 0.5, 0.5, 0.2365], ["Ag", "1a", 0, 0, 0.4872], ["Au", "1b", 0.5, 0.5, 0.7475]], "relaxed_in": "r²SCAN", "starting_structure": "a calculated one from the Alexandria database"}, "values": {"sites": {"Pt1": {"Vzz_1e21_V_per_m2": -2.95, "asymmetry": 0.0}, "Pt2": {"Vzz_1e21_V_per_m2": -3.14, "asymmetry": 0.0}, "Ag": {"Vzz_1e21_V_per_m2": -2.34, "asymmetry": 0.0}, "Au": {"Vzz_1e21_V_per_m2": 2.68, "asymmetry": 0.0, "Vzz_axis": "along c", "isotope": "197Au", "quadrupole_coupling_size_MHz": 35.5, "highest_NQR_line_MHz": 17.7}}}, "ground_state": {"method": "r²SCAN", "program": "dft", "energy_above_hull_meV_per_atom": 41, "magnetic_order": "none"}, "notes_on_the_results": {"notes": ["By Löwdin's projections in the DFT code, Au's d orbitals hold 9.75 electrons, and dxy + dx²−y² − (dxz + dyz)/2 − dz² is 0.00, with z along the axis of Vzz. These counts move charge from anions to cations, so they compare only between sites with like neighbours, and to about 0.03 electron. A positive imbalance makes Vzz more positive, but uneven p orbitals, which aren't counted, often outweigh it.", "The gradient at Pt1 and Pt2 is what is left of large parts that cancel.", "The gradient at Au is less sure than the known error says. Those of linear gold(I) were 11 to 38% too small, and those of square-planar gold(III) up to 1.9 mm/s off, most of all where the measured one is near zero.", "At Pt1, Pt2 and Ag, a coarser mesh of k-points may change the gradient by up to a quarter, or by 0.04 × 10²¹ V/m² where it is small.", "We haven't compared a gradient at Pt1 and Pt2 with measurement, so the known error doesn't cover it.", "The remaining notes are on the crystal's structure and ground state.", "Another structure of this formula, one from our own calculations in space group P2/m, lies 41 meV per atom below the crystal.", "Spin–orbit coupling takes the ground state's density of states at the Fermi level from 0.78 to 0.61 per eV per atom. So large a change may come from a sharp peak, and is then unreliable."]}, "run_times": {"this_property": ["r²SCAN single point with electric field gradients (4 atoms, 15,138 k-points): 3.1 min on 4 vCPUs (Intel Xeon).", "r²SCAN single point with electric field gradients on a coarser k-mesh as a check (4 atoms, 6,174 k-points): 35 s on 4 vCPUs (Intel Xeon).", "r²SCAN single point (4 atoms, 3,240 k-points): 31 s on 4 vCPUs (Intel Xeon).", "Together these used 17 vCPU-minutes."]}}